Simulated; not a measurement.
{"step": "SiHCl* → SiH* + Cl*", "face": "MnP-type RhSi(011)", "about": "Part of a network of reactions for the thermal atomic layer deposition of RhSi on itself. The slab was cut from the crystal at rev-vdW-DF2's lattice (a = 5.570, b = 3.107, c = 6.393 Å), and is 7.0 Å thick, with its lowest 50% of atoms held and Si outermost. In rev-vdW-DF2 it had the lowest surface energy of 38 endings of 9 low-index faces that aren't polar, each in its smallest cell, at chemical potentials midway between those of the film's equilibria with its two neighbouring solids. In rev-vdW-DF2's tests of this slab with Cl, CO and an adatom, a finer k-mesh than the energies' moved an energy of adsorption by up to 0.02 eV (1.2%), and more held layers by 0.05 eV (3.8%), where the percentages are of those energies' mean size. The film is taken to be this form of the crystal, though it may grow in another, or be amorphous.", "method": "Plane-wave PAW DFT in our DFT code. rev-vdW-DF2 made the structures and vibrations, from starts that learned potentials proposed, and r²SCAN+rVV10, optB88-vdW and RPBE are single points on those structures. optB88-vdW is close kin to rev-vdW-DF2, so their agreement shows little, and RPBE has no dispersion, so it binds large fragments too weakly. A star marks what is adsorbed. Each fragment is alone in its cell on a clean face, where a film that grows is crowded and rough. Energies are electronic, with no zero-point energy unless they say so. The slab is Rh48Si48, with its lowest 48 atoms held, in a cell of 1.58 nm² by 22.5 Å, with a dipole correction. Its k-mesh is 2×2 shifted for structures and 2×2 shifted for energies, which are extrapolated from a Gaussian smearing of 0.2 eV. Each energy had a search for lower electronic states. rev-vdW-DF2's also tested for a magnet, and the other methods have spin only where it found one. Wavenumbers are with the slab held still, so by the reduced mass the stretch of a bond to one of its atoms is too low, by up to about half where that atom is much the lighter. Reactants and products are each at their lowest found, and apart, from runs that aren't among those timed here. Atoms count as bonded within 1.22 times the sum of their covalent radii plus 0.1 Å, and hollows of different stacking aren't told apart.", "search": "The learned potential PET-MAD began 18 scans and 40 guesses with the bonds half made, and refined the lowest, which it also tried at 24 other places. Another learned potential climbed from 32 copies of the lowest tops. DFT tried 4 of the lowest paths, and a lower one may exist. Moves between sites and conformers are taken to be faster than the step. One calculator jumped between all these structures, which is the likely cause of any warning on its trajectory's energy.", "known_errors": ["Against 15 barriers of small molecules on Ru, Rh, Ir and NiAl, derived from measurements (three are those of functionals that match molecular beams, one of them RPBE), the mean absolute error was 0.41 eV (46% of the mean size) in rev-vdW-DF2, 0.50 (55%) in r²SCAN+rVV10, 0.35 (39%) in optB88-vdW and 0.16 (18%) in RPBE. On average rev-vdW-DF2 put the 7 from the gas 0.56 eV (77%) too low, the 5 splittings on the surface 0.29 eV (31%) too low and the 3 recombinations 0.28 eV (22%) too high. In rev-vdW-DF2, 29 differences between them of over 0.2 eV (0.87 on average) were 58% off, and 86% had the right sign. So rev-vdW-DF2 missed our pass mark (0.2 eV and 25%, with differences under 50% off and 85% right in sign). RPBE met it. Trends between faces are barely tested. No measured case had a halogen, a precursor or a large ligand, or was on Mo or a silicide.", "A random 162 steps were searched again on PET-MAD alone, about three times as hard and from another seed. In rev-vdW-DF2 its top was over 0.1 eV lower (about 14% of a typical barrier) in 24, and that much higher in 11. Only 10 of the lower ones were converged saddles that lead to the products, and those were at most 0.5 eV lower.", "As a test of the program alone, VASP made r²SCAN+rVV10 single points on the same structures for 1099 steps of smaller fragments without spin. Its barriers differed from our DFT code's by a mean 0.004 eV (0.6% of their mean size), and by at most 0.03."], "outcome": "The top is a saddle that was converged on DFT's forces, with a negative curvature along its mode. DFT relaxations from its two sides gave the structures before and after it. Those could stop at 0.05 eV/Å, so either may be a shelf and no true minimum.", "top_above_the_reactants_eV": {"rev-vdW-DF2": 0.31, "r²SCAN+rVV10": 0.35, "optB88-vdW": 0.34, "RPBE": 0.35, "range": "0.04 eV, 12% of their mean size (0.04 eV without RPBE)"}, "reaction_energy_eV": {"rev-vdW-DF2": -0.04, "r²SCAN+rVV10": -0.05, "optB88-vdW": -0.04, "RPBE": -0.2, "range": "0.16 eV, of values near zero (0.01 eV without RPBE)", "signs": "agree"}, "rates": {"about": "By transition-state theory, at kT/h over the highest in free energy of the top and the two sides, with no tunnelling, diffusion or count of equivalent paths. Where two fragments meet, a constant is per site, and is to be multiplied by both coverages. The adsorbate's atoms vibrate harmonically on a rigid slab, with imaginary modes and those under 50 cm⁻¹ raised to that, which understates the entropy of what is loosely bound.", "°C": [200, 300, 400], "forward": {"rev-vdW-DF2_zero_point_change_to_the_top_eV": -0.04, "rev-vdW-DF2_prefactor_over_the_top_at_300_°C_per_s": "3.1e+12", "log10_rate_constant_per_s": {"rev-vdW-DF2": [9.6, 10.1, 10.5], "r²SCAN+rVV10": [9.2, 9.8, 10.3], "optB88-vdW": [9.3, 9.9, 10.3], "RPBE": [9.2, 9.8, 10.2], "range": [0.4, 0.3, 0.3], "range_without_RPBE": [0.4, 0.3, 0.2]}}, "backward": {"rev-vdW-DF2_zero_point_change_to_the_top_eV": -0.01, "rev-vdW-DF2_prefactor_over_the_top_at_300_°C_per_s": "3.6e+12", "log10_rate_constant_per_s": {"rev-vdW-DF2": [8.9, 9.6, 10.0], "r²SCAN+rVV10": [8.5, 9.2, 9.7], "optB88-vdW": [8.7, 9.4, 9.8], "RPBE": [6.8, 7.8, 8.5], "range": [2.1, 1.8, 1.5], "range_without_RPBE": [0.4, 0.4, 0.3]}}}, "in_rev-vdW-DF2": {"apart": {"SiHCl*": "Si to 2 Rh", "Cl*": "Cl to 1 Si", "SiH*": "Si to 4 Rh and 2 Si"}, "along_the_path": {"before": {"eV_against_the_top_on_the_structures_mesh": -0.3, "parting_Si1–Cl3_Å": 2.1, "bonded": "Si to 2 Rh"}, "top": {"eV_against_the_top_on_the_structures_mesh": 0.0, "parting_Si1–Cl3_Å": 3.16, "bonded": "Si to 2 Rh and 1 Si; Cl to 1 Si"}, "after": {"eV_against_the_top_on_the_structures_mesh": -0.41, "parting_Si1–Cl3_Å": 4.25, "bonded": "Si to 3 Rh and 2 Si; Cl to 1 Si"}}, "at_the_top": {"bonds_to_the_slab_Å": {"Si1–Rh(s)": [2.26, 2.3], "Si1–Si(s)": [2.87], "Cl3–Si(s)": [2.15]}, "own_bonds_Å": {"Si1–H2": 1.5}, "bader_charge_e": 0.04, "bader_charges_e": {"Si1": 1.38, "H2": -0.6, "Cl3": -0.73}, "work_function_eV": {"clean": 4.84, "with_it": 4.86}, "d_band_centre_of_the_bonded_atoms_when_clean_eV": -2.06, "largest_move_of_a_slab_atom_Å": 0.24, "wavenumbers_cm-1": "101i 72 83 249 286 329 367 505 2092", "structure_Å": "Si1 0.00 0.00 1.07; H2 0.47 0.58 2.38; Cl3 0.33 -2.88 2.33; Si(s) 0.30 1.32 -1.46; Rh(s) 0.91 -0.93 -0.78; Rh(s) -1.72 0.06 -0.45; Si(s) 0.66 -3.22 0.23"}}, "run_times": ["a search for a fragment's poses with the learned potential PET-MAD (99 atoms): 598 s on 16 vCPUs (Intel Xeon).", "a search for a step's saddles with the learned potential PET-MAD (99 atoms): 630 s on 16 vCPUs (AMD EPYC).", "rev-vdW-DF2 search for a saddle and its ends in our DFT code, with the learned potential PET-MAD choosing the steps, 2 runs (99 atoms): 405 to 1,565 s each on 16 vCPUs (AMD EPYC, Intel Xeon).", "rev-vdW-DF2 relaxation of a slab in our DFT code (96 atoms): 34 s on 16 vCPUs (AMD EPYC).", "rev-vdW-DF2 single point on a slab in our DFT code, with a search for lower electronic states, 3 runs (96 to 99 atoms): 20 to 245 s each on 16 vCPUs (AMD EPYC).", "r²SCAN+rVV10 single point on a slab in our DFT code, with a search for lower electronic states, 2 runs (96 to 99 atoms): 98 to 169 s each on 16 vCPUs (AMD EPYC, Intel Xeon).", "optB88-vdW single point on a slab in our DFT code, with a search for lower electronic states, 2 runs (96 to 99 atoms): 33 to 34 s each on 16 vCPUs (AMD EPYC).", "RPBE single point on a slab in our DFT code, with a search for lower electronic states, 2 runs (96 to 99 atoms): 19 to 26 s each on 16 vCPUs (AMD EPYC).", "searches for saddles and their ends with a learned potential, and not DFT (99 atoms): 20 s on one shared H100.", "rev-vdW-DF2 force constants of an adsorbate by finite differences in our DFT code (99 atoms): 252 s on 16 vCPUs (AMD EPYC)."]}